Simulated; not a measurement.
{"formula": "Mg5PdIn6", "space_group": "Immm", "property": "optical response and colour of a metal", "method": {"name": "r²SCAN", "program": "dft", "known_error": "In our tests on 21 metals, its reflectance near 633 nm missed the measured one by 4 percentage points in the median, but by 19 to 28 in copper, TiN and AuAl₂, and in an earlier test by 38 in VN."}, "notes": ["The spectrum is that of independent particles, without local fields or spin–orbit coupling. The free electrons' damping isn't calculated, but taken as 0.1 eV. The transitions between bands are smeared by 0.1 eV, and their lifetimes, which would smooth peaks and dips, are left out.", "A reflectance is a flat surface's at normal incidence, and the colour is that of its mirror reflection in daylight. They and ε are means over polarisations. The film is free-standing and has that mean ε, and the sunlight is AM1.5G. The sphere is far smaller than the wavelength, and a value for a range is a mean over photon energy. The dip is the lowest clear local minimum from 390 to 750 nm, and its place is only rough.", "The lowest plasmon is taken as the first energy at which ε₁ rises through zero with an ε₂ under 2, or under 5 if that zero is sharp. The strongest peak of energy loss can lie far higher. Over 8 eV ε₁ often grazes zero, so the plasmon can be many eV wide, and another zero could have counted. Its energy hasn't been tested against measurement."], "structure": {"cell": {"a": 4.465, "b": 8.68, "c": 13.347}, "sites": [["Mg", "2a", 0, 0, 0], ["Mg", "4i", 0, 0, 0.3457], ["Mg", "4j", 0.5, 0, 0.1672], ["Pd", "2d", 0.5, 0, 0.5], ["In", "4h", 0, 0.2482, 0.5], ["In", "8l", 0, 0.2541, 0.1631]], "relaxed_in": "r²SCAN", "starting_structure": "a calculated one from the Alexandria database"}, "values": {"unscreened_plasma_energy_of_free_electrons_eV": 7.46, "least_unscreened_plasma_energy_over_polarisations_eV": 7.21, "polarisation_of_plasmon_and_onset": "none, as they are those of the mean ε", "lowest_plasmon_eV": 11.69, "interband_onset_eV": null, "reflectance_percent": {"450 nm": 80, "550 nm": 79, "633 nm": 74, "650 nm": 73}, "permittivity_at_633_nm": {"ε1": -19, "ε2": 21}, "dip_in_reflectance": {"wavelength_nm": 690, "reflectance_percent": 71}, "interband_ε2": {"0.5 eV": 127, "0.75 eV": 44, "1 eV": 25, "1.25 eV": 25, "1.5 eV": 31, "2 eV": 20, "3 eV": 8.4, "5 eV": 2.3}, "plasmonic_quality_−ε1/ε2_at_633_nm": 0.92, "colour_CIELAB": {"L*": 91, "a*": -3, "b*": -2, "C*": 3}, "sunlight_absorbed_by_an_opaque_piece_percent": 19, "daylight_through_a_10_nm_film_percent": 16, "width_of_hyperbolic_range_eV": 0.0, "absorption_of_a_small_sphere_in_water_um2_per_um3": {"400 to 700 nm": 7.8, "700 to 1350 nm": 3.2}, "mean_interband_ε2_from_800_to_2500_nm": 41}, "ground_state": {"method": "r²SCAN", "program": "dft", "energy_above_hull_meV_per_atom": 52, "magnetic_order": "none"}, "notes_on_the_results": {"notes": ["The free electrons' plasma energy is 7.46 eV (7.9 along a, 7.2 along b and 7.2 along c). With the transitions between bands, the lowest plasmon lies at 11.69 eV, where the mean ε₁ rises through zero and ε₂, with the free electrons' part, is 0.23.", "Up to 8 eV, the mean ε₂ of the transitions between bands has a local peak of 31 at 1.5 eV. It is already over 1 at 0.3 eV, the lowest energy that is looked at, so no onset is given. A clear window, in which it stays under 1 just above the plasmon, is looked for only where the plasmon lies under 5 eV.", "At 633 nm, by axis, ε is −31 + 18i along a, 8.3 + 23i along b and −34 + 21i along c. Depending on the polarisation, it reflects 84% along a, 52% along b and 85% along c, a contrast of 33 points.", "Between 0.5 and 5 eV, a small sphere of it in water absorbs with its most prominent peak at 1.66 eV, where its cross-section for each volume is 7.2 μm² per μm³ and ε is −4.5 + 10i for the polarisation that absorbs most. By 5 eV that cross-section has risen further, to 119. The sphere's plasmon needs ε₁ near −3.5 and a small ε₂.", "From 1.75 eV to 2.16 eV, ε₁ is negative for one polarisation and positive for another. But to count as hyperbolic it has to be larger in size than ε₂ in both, and no such range is 0.05 eV wide. Within that stretch it comes nearest at 1.92 eV, where ε is −33 + 19i along a, 7.6 + 20i along b and −35 + 22i along c."]}, "run_times": {"this_property": ["r²SCAN single point with independent-particle optics (12 atoms, 288 k-points, 144-point k-mesh for the optics, 155 bands, k·p interpolation between the k-points): 1.9 min on 4 vCPUs (AMD EPYC)."]}}